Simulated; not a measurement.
{"fragment": "CHCCHCHCO", "formula": "C5H3O", "face": "Mo(110)", "about": "Part of a network of reactions for the thermal atomic layer deposition of Mo on itself. The slab was cut from the crystal at rev-vdW-DF2's lattice (a = 3.149 Å), and is 6.7 Å thick, with its lowest 50% of atoms held. In rev-vdW-DF2's tests of this slab with Cl, CO and an adatom, a finer k-mesh than the energies' moved an energy of adsorption by up to 0.03 eV (1.5%), a wider cell (where the site was the same) by 0.02 eV (0.8%), and more held layers by 0.02 eV (0.9%), where the percentages are of those energies' mean size. ", "method": "Plane-wave PAW DFT. rev-vdW-DF2 made the structures and vibrations, from starts that learned potentials proposed, and r²SCAN+rVV10, optB88-vdW and RPBE are single points on those structures. optB88-vdW is close kin to rev-vdW-DF2, so their agreement shows little, and RPBE has no dispersion, so it binds large fragments too weakly. A star marks what is adsorbed. Each fragment is alone in its cell on a clean face, where a film that grows is crowded and rough. Energies are electronic, with no zero-point energy unless they say so. The slab is Mo64, with its lowest 32 atoms held, in a cell of 1.12 nm² by 22.5 Å, with a dipole correction. Its k-mesh is 2×2 shifted for structures and 3×3 for energies, which are extrapolated from a Gaussian smearing of 0.2 eV. Each energy had a search for lower electronic states. rev-vdW-DF2's also tested for a magnet, and the other methods have spin only where it found one. Free molecules and solids were relaxed in rev-vdW-DF2 too, in cells and meshes of their own, and each method has one cutoff for them and the slab. Atoms count as bonded within 1.22 times the sum of their covalent radii plus 0.1 Å, and hollows of different stacking aren't told apart. Wavenumbers are with the slab held still, so by the reduced mass the stretch of a bond to one of its atoms is too low, by up to about half where that atom is much the lighter.", "search": "The learned potential PET-MAD relaxed 112 starts, which were made by docking it at random sites. It then tried 96 changes to the lowest. Another learned potential relaxed 144 more starts. DFT relaxed 5 of the proposed structures.", "known_errors": ["Against 9 binding energies of H, O and small molecules on Ru, Rh and Ir, derived from measurements, the mean absolute error was 0.33 eV (29% of the mean size) in rev-vdW-DF2, 0.49 (43%) in r²SCAN+rVV10, 0.33 (29%) in optB88-vdW and 0.29 (25%) in RPBE. In rev-vdW-DF2, all of them were too strong. RPBE's error is mostly that of NH₃ and two alkanes, which it binds too weakly or not at all. In rev-vdW-DF2, 7 differences between them of over 0.2 eV (0.61 on average) were 25% off, and 100% had the right sign. So rev-vdW-DF2 missed our pass mark (0.2 eV and 25%, with differences under 50% off and 85% right in sign). Trends between faces are barely tested. No measured case had a halogen, a precursor or a large ligand, or was on Mo or a compound.", "A random 75 early fragments were searched again, about three times as hard and from another seed. In rev-vdW-DF2 that found a state over 0.1 eV lower (3% of a mean formation energy) in 6 of them, by at most 0.8 eV. The larger ones among them had had about 50 to 65 starts on PET-MAD, where later ones have 112."], "first_starts_that_became_something_else_on_PET-MAD": {"CHCHCCH* + CO*": 2, "cyclo[C(CH)C(O)CHCH]*": 1, "cyclo[C(O)CHCCHCH]*": 1}, "formation_energy_eV": {"reaction": "5 CH4(g) + H2O(g) → CHCCHCHCO* + 9.5 H2(g)", "rev-vdW-DF2": 2.97, "r²SCAN+rVV10": 3.47, "optB88-vdW": 3.03, "RPBE": 5.08, "range": "2.11 eV, 58% of their mean size (0.50 eV without RPBE)", "signs": "agree"}, "in_rev-vdW-DF2": {"bonded": "C to 3 Mo (×3); C to 1 Mo (×2); O to 2 Mo", "bonds_to_the_slab_Å": {"C1–Mo(s)": [2.23, 2.23, 2.29], "C3–Mo(s)": [2.15, 2.28, 2.29], "C4–Mo(s)": [2.38], "C6–Mo(s)": [2.43], "C8–Mo(s)": [2.11, 2.43, 2.48], "O9–Mo(s)": [2.11, 2.22]}, "own_bonds_Å": {"C1–H2": 1.1, "C1–C3": 1.45, "C3–C4": 1.44, "C4–H5": 1.09, "C4–C6": 1.41, "C6–H7": 1.1, "C6–C8": 1.43, "C8–O9": 1.41}, "bader_charge_e": -2.28, "bader_charges_e": {"C1": -0.64, "H2": 0.07, "C3": -0.56, "C4": -0.09, "H5": 0.06, "C6": -0.1, "H7": 0.06, "C8": -0.01, "O9": -1.07}, "work_function_eV": {"clean": 4.84, "with_it": 4.42}, "d_band_centre_of_the_bonded_atoms_when_clean_eV": -0.21, "largest_move_of_a_slab_atom_Å": 0.21, "wavenumbers_cm-1": "169 202 263 310 337 349 381 400 434 468 493 536 666 728 791 849 890 955 1010 1097 1174 1248 1372 1399 2957 3034 3049", "poses_and_their_eV_above_it_on_the_structures_mesh": [["C to 3 Mo (×3); C to 1 Mo (×2); O to 2 Mo", 0.0], ["C to 3 Mo (×3); O to 3 Mo", 0.27], ["C to 3 Mo (×2); C to 1 Mo; C to 2 Mo; O to 2 Mo", 0.44], ["C to 3 Mo (×3); C to 1 Mo (×2); O to 2 Mo", 0.45], ["C to 3 Mo (×3); C to 1 Mo (×2); O to 2 Mo", 0.51]], "structure_Å": "C1 0.00 0.00 1.51; H2 -0.48 -0.16 2.49; C3 1.38 0.45 1.50; C4 2.21 1.15 2.44; H5 1.74 1.85 3.14; C6 3.61 1.03 2.46; H7 4.18 1.68 3.14; C8 4.36 0.19 1.59; O9 5.76 0.29 1.69; Mo(s) -1.54 -0.91 0.09; Mo(s) 1.25 -1.12 0.04; Mo(s) 0.13 1.66 0.02; Mo(s) 2.90 1.55 0.20; Mo(s) 3.89 -1.13 0.02; Mo(s) 5.68 1.62 0.05; Mo(s) 6.69 -0.98 0.12"}, "run_times": ["a search for a fragment's poses with the learned potential PET-MAD (73 atoms): 463 s on 16 vCPUs (AMD EPYC).", "relaxations with a learned potential, and not DFT (73 atoms): 15 s on one shared H100.", "rev-vdW-DF2 relaxation of a slab, 6 runs (64 to 73 atoms): 29 to 113 s each on 16 vCPUs (AMD EPYC).", "rev-vdW-DF2 single point on a slab, with a search for lower electronic states, 3 runs (64 to 73 atoms): 19 to 389 s each on 16 vCPUs (AMD EPYC).", "r²SCAN+rVV10 single point on a slab, with a search for lower electronic states, 2 runs (64 to 73 atoms): 123 to 203 s each on 16 vCPUs (AMD EPYC).", "optB88-vdW single point on a slab, with a search for lower electronic states, 2 runs (64 to 73 atoms): 37 to 58 s each on 16 vCPUs (AMD EPYC).", "RPBE single point on a slab, with a search for lower electronic states, 2 runs (64 to 73 atoms): 32 to 52 s each on 16 vCPUs (AMD EPYC).", "rev-vdW-DF2 force constants of an adsorbate by finite differences in the DFT code, 2 runs (73 atoms): 454 to 680 s each on 16 vCPUs (AMD EPYC)."]}